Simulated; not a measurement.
{"formula": "Bi2CuMnS5", "space_group": "Cmc2_1", "property": "plasma frequency and Fermi velocity", "method": {"name": "r²SCAN", "program": "The DFT code and BoltzTraP2 26.3.1", "known_error": "In our tests on 28 metals, its plasma frequencies missed the measured ones by 13% in the median and were mostly too high, most of all in the magnets Fe and FeSn, at 1.7 and 2.6 times the measured."}, "notes": ["BoltzTraP2 interpolated the bands from 273 irreducible k-points. The sums over the Fermi surface are at 300 K, without spin–orbit coupling. The plasma frequency is Drude's, unscreened. All electrons are taken to have one mean free path λ, which isn't calculated. Correlations that make electrons heavier are left out.", "These are the figures of the magnetic order that is given, and can change much with that order.", "The remaining notes are on the crystal's structure and ground state.", "Without a U, r²SCAN can turn an insulating sulfide or selenide with moments into a metal, as r²SCAN did GaV₄S₈ in our tests, though most such metals had no gap in HSE06 either.", "r²SCAN can give a metal moments that are too large, or that the real one lacks, and can choose the wrong order."], "caution": "Some of these results are doubtful; see the notes after them.", "values": {"plasma_frequency_eV": 0.86, "rms_fermi_velocity_1e5_m_per_s": 1.55, "resistivity_times_mean_free_path_1e-16_ohm_m2": 109, "lowest_plasma_frequency_eV": 0.45, "highest_plasma_frequency_eV": 1.01, "resistivity_times_mean_free_path_along_best_axis_1e-16_ohm_m2": 78.5, "resistivity_times_mean_free_path_along_worst_axis_1e-16_ohm_m2": 359, "spin_polarisation_of_current_percent": 100}, "structure": {"cell": {"a": 3.853, "b": 17.831, "c": 11.555}, "sites": [["Bi", "4a", 0, 0.0996, 0], ["Bi", "4a", 0, 0.1484, 0.4037], ["Cu", "4a", 0, 0.4256, 0.173], ["Mn", "4a", 0, 0.2007, 0.7315], ["S", "4a", 0, 0.0686, 0.7739], ["S", "4a", 0, 0.2921, 0.3791], ["S", "4a", 0, 0.3073, 0.0865], ["S", "4a", 0, 0.339, 0.738], ["S", "4a", 0, 0.4975, 0.0107]], "relaxed_in": "r²SCAN", "starting_structure": "a calculated one from the Alexandria database"}, "ground_state": {"method": "r²SCAN", "program": "dft", "energy_above_hull_meV_per_atom": 60, "magnetic_order": "ferromagnetic"}, "notes_on_the_results": {"notes": ["The plasma frequency is 1.01 eV along a, 1.00 along c and 0.45 along b, with a root mean square of 0.86.", "The resistivity times λ is 78.5 × 10⁻¹⁶ Ω m² along c, 83.3 along a and 359 along b, with a harmonic mean of 109.", "The mean plasma frequency is 0.86 eV for the majority spin and 0.00 eV for the minority spin, which add in squares. In these sums the two spins have 0.26 and 0.00 states per eV and atom. With one relaxation time, the current's spin polarisation is 100%, in favour of the majority spin.", "In this method it has few carriers, whose number rests on a slight overlap of the bands, so these figures are only rough."]}, "run_times": {"this_property": ["r²SCAN single point with band energies, 5 runs (18 atoms, 240 k-points, spin-polarised): from 61 s (bands at 48 k-points) to 2.7 min (bands at 320 k-points) on 16 vCPUs (AMD EPYC), summing to 9.3 min.", "BoltzTraP2, band interpolation and Boltzmann transport, 3 runs (18 atoms, 12 bands): from 2 s (48 irreducible k-points) to 3 s (273 irreducible k-points) on 4 vCPUs (AMD EPYC), summing to 8 s.", "Together these used 2.5 vCPU-hours."]}}